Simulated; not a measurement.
{"material": "amorphous SiO₂/largely crystalline HfO₂ with an oxide layer of 75% Sn and 25% Y", "family": "dipole layers between amorphous silica and largely crystalline hafnia", "design": {"dopant": "Sn", "codopant": "Y", "share": 25}, "added_cations_1e14_per_cm2": {"Sn": 5.44, "Y": 1.81}, "method": "Learned potentials made this structure. NEP89 quenched the two films, and PET-MAD relaxed them, and then, with every mass set to 25 u, melted the middle of the stack at 5000 K, held it at 3200 K for 4.5 ps, cooled it to 1400 K in 9 ps and then to 100 K, and relaxed it. r²SCAN at 500 eV (PAW, Γ point, dipole correction) then relaxed it for up to 12 steps, towards 0.12 eV/Å. Atoms tagged 0 stayed where the potentials put them, and those tagged 2 moved as one body. The undoped stacks' and crystalline oxides' values were calculated beforehand in the DFT code, with the same PAW files. A threshold shift is the vacuum step of a blank, which is the same stack with a layer of HfO₂, less this stack's.", "check_against_measurements": "This method missed its check: for six elements, differences between mean shifts were 0.32 V off, where 0.25 was allowed and predicting no change gives 0.44. That supports a large change's direction, and not its size. The other quantities are unchecked. No measured shift was compared for Sn. Measured with Y alone, in other stacks: −0.14 V for 0.1 nm of its oxide, and −0.22 V for 0.7 nm (Zheng et al., IEEE Transactions on Electron Devices, 2022).", "limits": "There is no silicon channel, gate metal or fixed charge, and the layer was put at the interface by hand. The potentials have no explicit long-range electrostatics. PET-MAD's energies favour large dipoles more than r²SCAN's do, so it probably exaggerates differences between layers. The slab's free faces can set its gap. The melt's height is fixed by an assumed volume for each oxide, which the added thickness mostly repeats.", "note": "This is one small glass. Its step scatters from glass to glass by 0.6 to 1.2 V, depending on the layer, so only the mean of many is a prediction. A state's shares are as the DFT code divides it among the atoms, and another division would give other shares.", "zero_of_the_shifts": "The blank only adds HfO₂ to HfO₂, which should shift nothing, yet its vacuum step lies 0.26 ± 0.05 V from that of the stack with no layer, for an unknown cause. So the zero of these shifts is unsure by about that much, and those from the blank were mostly more negative than the measured ones. This layer's mean shift is negative from the blank and positive from the stack with no layer, so the calculation doesn't show which way it moves a threshold.", "threshold_shift_of_all_cells_V": {"mean": -0.056, "standard_error": 0.067, "cells": 123, "mean_from_the_stack_with_no_layer": 0.187}, "r2SCAN": {"vacuum_step_hafnia_less_silica_eV": -0.507, "slab_gap_eV": 1.951, "highest_filled_state_shares": {"O": 0.95, "Si": 0.0, "Hf": 0.04, "Sn": 0.0, "Y": 0.0}, "lowest_empty_state_shares": {"O": 0.58, "Si": 0.02, "Hf": 0.02, "Sn": 0.37, "Y": 0.01}, "threshold_shift_V": -1.492, "largest_force_left_eV_per_angstrom": 0.066, "dopants": {"Sn": {"effective_coordination_number": 4.54, "oxygen_bond_angstrom": 1.999, "share_of_its_oxygens_on_Si": 0.25, "share_of_its_oxygens_on_Hf": 0.62}, "Y": {"effective_coordination_number": 5.59, "oxygen_bond_angstrom": 2.28, "share_of_its_oxygens_on_Si": 0.46, "share_of_its_oxygens_on_Hf": 0.38}}, "Si_O_Si_bridges": 44, "oxygens_on_one_Si": 8, "O_O_bonds": 0}, "HSE06_on_that_structure": {"vacuum_step_hafnia_less_silica_eV": -0.562, "slab_gap_eV": 2.977}, "structure_from_the_learned_potentials": {"cell_angstrom": [10.5, 10.5, 29.0], "elements": "O O O O Si O O Si O O O Si O O Si O O Si O O O O O O O O O O Si O Si O Si O O Si O Si O O O O Si O Si O O Si O O Si Si Si O O Si O O O O O Si Si O Si Si O Si Si Si O O O O O O O O O O O Hf Hf O Hf Hf O O O O O O O O O O O O O Hf O Hf O Hf O O O Hf O O O O Hf O O O O O Hf O Hf O Hf Hf Hf Hf Hf Hf Hf Hf O O O Hf Hf O O Hf O O O Hf O Hf O O Sn O Sn Y O O O O Sn Sn Sn Sn O O O O O Y O O O", "tags": "10111101010011110011001101001001100010001001010101010111000000010100100111211111222121211122212122222212121112221111221211211111212212222222111211111111111111111111111", "positions_angstrom": [[0.873, 1.745, 9.912], [8.316, 8.392, 5.34], [4.759, 3.614, 11.602], [4.404, 1.001, 12.587], [3.845, 2.247, 11.621], [8.475, 4.92, 12.543], [6.318, 6.711, 5.161], [3.553, 0.04, 13.58], [1.421, 1.264, 5.415], [6.328, 0.496, 10.239], [6.534, 1.057, 5.84], [5.37, 5.598, 5.853], [4.133, 9.539, 10.031], [4.219, 5.359, 9.682], [8.776, 8.81, 11.383], [10.034, 2.503, 12.168], [9.181, 1.003, 5.482], [1.27, 0.757, 8.712], [8.765, 3.156, 17.395], [8.82, 1.185, 10.314], [0.269, 9.429, 5.616], [5.67, 9.144, 5.648], [8.138, 7.474, 12.085], [3.13, 7.541, 8.681], [2.613, 5.385, 7.456], [6.394, 5.685, 11.091], [7.86, 4.992, 8.018], [8.038, 2.604, 7.198], [4.843, 5.175, 11.19], [3.978, 0.631, 5.616], [2.709, 4.539, 6.072], [8.914, 6.032, 10.099], [2.774, 8.741, 9.686], [3.137, 3.019, 6.369], [5.168, 0.045, 7.914], [8.206, 8.943, 8.24], [1.542, 9.744, 9.302], [0.126, 0.5, 5.999], [1.202, 4.577, 5.48], [2.591, 0.856, 7.785], [3.55, 6.938, 15.857], [9.595, 8.329, 7.662], [6.825, 8.054, 5.923], [4.038, 6.081, 12.287], [2.78, 1.459, 6.284], [2.417, 2.562, 12.245], [8.992, 4.563, 5.678], [7.955, 5.93, 11.436], [10.44, 6.802, 5.688], [4.011, 1.635, 10.071], [10.389, 5.257, 6.16], [1.394, 8.749, 12.278], [3.793, 6.082, 8.297], [10.337, 8.943, 11.832], [9.552, 3.616, 9.714], [7.514, 0.914, 11.238], [3.939, 5.173, 5.184], [8.042, 10.459, 7.675], [7.034, 8.044, 7.552], [0.086, 0.824, 7.611], [4.993, 6.322, 7.254], [9.786, 8.22, 6.046], [7.77, 4.099, 6.668], [8.37, 8.862, 9.837], [9.235, 4.966, 8.887], [4.89, 0.367, 9.507], [6.305, 4.276, 6.01], [5.329, 0.082, 6.291], [9.978, 2.313, 10.564], [7.97, 1.132, 6.563], [10.423, 5.112, 7.795], [2.27, 8.12, 11.102], [8.816, 0.449, 17.361], [9.869, 3.507, 20.138], [5.731, 7.012, 23.784], [9.774, 6.875, 20.188], [4.8, 3.523, 20.103], [7.349, 2.019, 19.601], [4.532, 0.036, 20.286], [9.224, 8.538, 14.787], [8.494, 1.761, 22.022], [1.774, 8.758, 23.411], [4.36, 0.009, 22.311], [4.33, 8.289, 17.866], [9.607, 3.511, 22.311], [5.62, 5.302, 19.656], [5.772, 5.256, 21.828], [1.481, 9.669, 17.631], [6.752, 7.503, 18.815], [5.827, 7.045, 14.587], [8.173, 7.007, 23.837], [2.921, 0.008, 23.835], [3.245, 5.259, 22.023], [2.031, 10.15, 12.879], [0.48, 7.011, 23.783], [10.336, 5.299, 17.837], [5.731, 3.508, 23.786], [0.523, 8.757, 21.826], [2.921, 3.508, 23.839], [1.773, 5.258, 23.411], [8.172, 0.008, 23.835], [7.026, 8.758, 23.412], [7.662, 6.127, 16.676], [1.774, 1.756, 23.411], [2.073, 3.808, 19.837], [0.522, 5.259, 21.824], [9.648, 0.032, 20.132], [9.174, 1.805, 19.097], [5.31, 5.268, 17.602], [3.244, 1.76, 22.022], [8.496, 8.758, 22.022], [8.493, 5.26, 22.021], [8.572, 6.636, 18.463], [4.391, 9.133, 13.673], [7.052, 0.522, 14.81], [0.612, 0.413, 15.502], [8.172, 3.51, 23.838], [5.772, 1.75, 21.829], [0.471, 8.958, 19.706], [0.521, 1.75, 21.827], [2.094, 1.15, 16.806], [9.598, 8.413, 18.132], [7.024, 1.757, 23.413], [5.346, 8.79, 19.586], [10.072, 9.566, 16.498], [0.671, 5.108, 19.728], [1.999, 1.752, 19.888], [6.956, 4.036, 16.946], [4.359, 3.51, 22.315], [5.448, 1.667, 19.4], [2.921, 7.008, 23.836], [5.772, 8.756, 21.828], [1.656, 7.165, 19.089], [9.61, 0.01, 22.31], [7.024, 5.258, 23.413], [3.244, 8.759, 22.021], [0.481, 3.51, 23.78], [4.359, 7.01, 22.312], [5.732, 0.01, 23.784], [0.48, 0.009, 23.783], [0.722, 1.737, 18.315], [5.789, 7.129, 16.669], [4.562, 6.964, 20.221], [9.61, 7.009, 22.309], [6.71, 8.88, 16.295], [0.849, 7.794, 16.163], [6.886, 0.43, 16.751], [6.009, 2.236, 17.339], [3.94, 7.162, 13.909], [1.027, 1.931, 13.786], [6.142, 10.343, 18.493], [3.368, 1.553, 18.384], [9.664, 2.67, 14.749], [7.912, 10.014, 12.106], [2.444, 7.814, 17.388], [10.306, 3.858, 16.336], [8.229, 3.206, 13.518], [10.48, 7.014, 14.624], [3.171, 0.735, 14.99], [1.829, 10.302, 20.16], [10.392, 5.126, 14.749], [1.558, 7.58, 13.441], [1.547, 2.934, 15.957], [6.995, 8.992, 14.132], [7.484, 4.966, 19.094], [7.188, 2.099, 12.255], [7.083, 3.812, 15.025]]}, "structure_after_r2SCAN": {"cell_angstrom": [10.5, 10.5, 29.0], "elements": "O O O O Si O O Si O O O Si O O Si O O Si O O O O O O O O O O Si O Si O Si O O Si O Si O O O O Si O Si O O Si O O Si Si Si O O Si O O O O O Si Si O Si Si O Si Si Si O O O O O O O O O O O Hf Hf O Hf Hf O O O O O O O O O O O O O Hf O Hf O Hf O O O Hf O O O O Hf O O O O O Hf O Hf O Hf Hf Hf Hf Hf Hf Hf Hf O O O Hf Hf O O Hf O O O Hf O Hf O O Sn O Sn Y O O O O Sn Sn Sn Sn O O O O O Y O O O", "tags": "10111101010011110011001101001001100010001001010101010111000000010100100111211111222121211122212122222212121112221111221211211111212212222222111211111111111111111111111", "positions_angstrom": [[0.904, 1.78, 9.879], [8.316, 8.392, 5.34], [4.846, 3.552, 11.536], [4.461, 0.916, 12.456], [3.91, 2.206, 11.556], [8.526, 4.953, 12.504], [6.318, 6.711, 5.161], [3.62, -0.084, 13.414], [1.421, 1.264, 5.415], [6.362, 0.42, 10.197], [6.534, 1.057, 5.84], [5.37, 5.598, 5.853], [4.123, 9.53, 10.022], [4.239, 5.296, 9.622], [8.802, 8.794, 11.343], [10.052, 2.512, 12.081], [9.181, 1.003, 5.482], [1.27, 0.757, 8.712], [8.781, 2.96, 17.162], [8.872, 1.132, 10.229], [0.269, 9.429, 5.616], [5.67, 9.144, 5.648], [8.105, 7.481, 12.033], [3.152, 7.554, 8.627], [2.613, 5.385, 7.456], [6.404, 5.67, 11.043], [7.86, 4.992, 8.018], [8.038, 2.604, 7.198], [4.87, 5.106, 11.118], [3.978, 0.631, 5.616], [2.709, 4.539, 6.072], [8.935, 6.043, 10.078], [2.774, 8.731, 9.647], [3.137, 3.019, 6.369], [5.168, 0.045, 7.914], [8.206, 8.943, 8.24], [1.539, 9.745, 9.296], [0.126, 0.5, 5.999], [1.202, 4.577, 5.48], [2.591, 0.856, 7.785], [3.538, 6.719, 15.647], [9.595, 8.329, 7.662], [6.825, 8.054, 5.923], [3.966, 5.974, 12.146], [2.78, 1.459, 6.284], [2.484, 2.518, 12.168], [8.992, 4.563, 5.678], [7.955, 5.934, 11.398], [10.44, 6.802, 5.688], [4.06, 1.638, 9.995], [10.389, 5.257, 6.16], [1.408, 8.663, 12.196], [3.793, 6.082, 8.297], [10.362, 8.892, 11.744], [9.516, 3.599, 9.676], [7.56, 0.88, 11.159], [3.939, 5.173, 5.184], [8.042, 10.459, 7.675], [7.034, 8.044, 7.552], [0.086, 0.824, 7.611], [4.993, 6.322, 7.254], [9.786, 8.22, 6.046], [7.77, 4.099, 6.668], [8.356, 8.835, 9.818], [9.235, 4.966, 8.887], [4.91, 0.341, 9.496], [6.305, 4.276, 6.01], [5.329, 0.082, 6.291], [9.981, 2.3, 10.49], [7.97, 1.132, 6.563], [10.423, 5.112, 7.795], [2.264, 8.028, 11.008], [8.832, 0.258, 17.077], [9.925, 3.278, 19.852], [5.756, 6.799, 23.492], [9.8, 6.662, 19.905], [4.825, 3.324, 19.815], [7.341, 1.833, 19.278], [4.549, -0.186, 20.0], [9.249, 8.343, 14.585], [8.519, 1.547, 21.73], [1.799, 8.544, 23.119], [4.385, -0.204, 22.019], [4.357, 8.107, 17.6], [9.632, 3.297, 22.019], [5.644, 5.098, 19.392], [5.797, 5.042, 21.536], [1.51, 9.469, 17.37], [6.799, 7.321, 18.534], [5.822, 6.872, 14.36], [8.198, 6.793, 23.545], [2.946, -0.205, 23.543], [3.27, 5.046, 21.731], [2.084, 10.068, 12.729], [0.505, 6.797, 23.491], [10.373, 5.101, 17.579], [5.756, 3.295, 23.494], [0.548, 8.543, 21.534], [2.946, 3.295, 23.547], [1.798, 5.045, 23.119], [8.197, -0.206, 23.543], [7.051, 8.544, 23.12], [7.711, 5.948, 16.406], [1.799, 1.543, 23.119], [2.12, 3.62, 19.55], [0.547, 5.046, 21.532], [9.667, -0.178, 19.845], [9.17, 1.6, 18.834], [5.336, 5.079, 17.337], [3.269, 1.546, 21.73], [8.521, 8.544, 21.73], [8.518, 5.046, 21.729], [8.612, 6.453, 18.19], [4.412, 8.982, 13.443], [7.002, 0.345, 14.56], [0.669, 0.217, 15.243], [8.197, 3.297, 23.546], [5.797, 1.537, 21.537], [0.493, 8.756, 19.44], [0.546, 1.536, 21.535], [2.149, 0.946, 16.593], [9.61, 8.24, 17.876], [7.049, 1.543, 23.121], [5.392, 8.59, 19.321], [10.106, 9.385, 16.241], [0.723, 4.918, 19.462], [1.933, 1.569, 19.656], [6.973, 3.835, 16.743], [4.384, 3.296, 22.023], [5.428, 1.458, 19.132], [2.946, 6.795, 23.544], [5.797, 8.543, 21.536], [1.689, 6.945, 18.842], [9.635, -0.204, 22.018], [7.049, 5.045, 23.121], [3.269, 8.545, 21.729], [0.506, 3.297, 23.488], [4.384, 6.797, 22.02], [5.756, -0.204, 23.492], [0.505, -0.205, 23.491], [0.718, 1.543, 18.026], [5.834, 6.936, 16.444], [4.592, 6.759, 19.927], [9.635, 6.796, 22.017], [6.739, 8.691, 16.058], [0.844, 7.55, 15.979], [6.898, 0.261, 16.494], [5.991, 2.054, 17.064], [3.924, 7.036, 13.752], [1.064, 1.809, 13.643], [6.149, 10.153, 18.214], [3.369, 1.361, 18.168], [9.667, 2.463, 14.607], [7.981, 10.019, 12.053], [2.466, 7.618, 17.156], [10.363, 3.629, 16.157], [8.315, 3.166, 13.369], [10.457, 6.779, 14.452], [3.281, 0.553, 14.85], [1.847, 10.108, 19.88], [10.488, 4.89, 14.544], [1.551, 7.485, 13.332], [1.605, 2.738, 15.726], [6.978, 8.813, 13.926], [7.506, 4.776, 18.818], [7.233, 2.119, 12.093], [7.096, 3.686, 14.814]]}, "run_times": ["melt and quench of 2 cells with the learned potential PET-MAD, 64 runs (167 atoms): 2,192 to 5,399 s each on 4 vCPUs (AMD EPYC, Intel Xeon).", "r²SCAN relaxation, 127 runs (167 atoms): 117 to 1,279 s each on 16 vCPUs (AMD EPYC, Intel Xeon).", "HSE06 single point, 4 runs (167 atoms): 496 to 995 s each on 16 vCPUs (AMD EPYC, Intel Xeon)."]}